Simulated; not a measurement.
{"material": "amorphous SiO₂/largely crystalline HfO₂ with an oxide layer of 50% Sn and 50% Zr", "family": "dipole layers between amorphous silica and largely crystalline hafnia", "design": {"dopant": "Zr", "codopant": "Sn", "share": 50}, "added_cations_1e14_per_cm2": {"Sn": 3.63, "Zr": 3.63}, "method": "Learned potentials made this structure. NEP89 quenched the two films, and PET-MAD relaxed them, and then, with every mass set to 25 u, melted the middle of the stack at 5000 K, held it at 3200 K for 4.5 ps, cooled it to 1400 K in 9 ps and then to 100 K, and relaxed it. r²SCAN at 500 eV (PAW, Γ point, dipole correction) then relaxed it for up to 12 steps, towards 0.12 eV/Å. Atoms tagged 0 stayed where the potentials put them, and those tagged 2 moved as one body. The undoped stacks' and crystalline oxides' values were calculated beforehand in the DFT code, with the same PAW files. A threshold shift is the vacuum step of a blank, which is the same stack with a layer of HfO₂, less this stack's.", "check_against_measurements": "This method missed its check: for six elements, differences between mean shifts were 0.32 V off, where 0.25 was allowed and predicting no change gives 0.44. That supports a large change's direction, and not its size. The other quantities are unchecked. No measured shift was compared for Sn. No measured shift was compared for Zr.", "limits": "There is no silicon channel, gate metal or fixed charge, and the layer was put at the interface by hand. The potentials have no explicit long-range electrostatics. PET-MAD's energies favour large dipoles more than r²SCAN's do, so it probably exaggerates differences between layers. The slab's free faces can set its gap. The melt's height is fixed by an assumed volume for each oxide, which the added thickness mostly repeats.", "note": "This is one small glass. Its step scatters from glass to glass by 0.6 to 1.2 V, depending on the layer, so only the mean of many is a prediction. A state's shares are as the DFT code divides it among the atoms, and another division would give other shares.", "zero_of_the_shifts": "The blank only adds HfO₂ to HfO₂, which should shift nothing, yet its vacuum step lies 0.26 ± 0.05 V from that of the stack with no layer, for an unknown cause. So the zero of these shifts is unsure by about that much, and those from the blank were mostly more negative than the measured ones. This layer's mean shift is negative from the blank and positive from the stack with no layer, so the calculation doesn't show which way it moves a threshold.", "threshold_shift_of_all_cells_V": {"mean": -0.092, "standard_error": 0.066, "cells": 121, "mean_from_the_stack_with_no_layer": 0.193}, "r2SCAN": {"vacuum_step_hafnia_less_silica_eV": -1.784, "slab_gap_eV": 2.206, "highest_filled_state_shares": {"O": 0.95, "Si": 0.0, "Hf": 0.05, "Zr": 0.0, "Sn": 0.0}, "lowest_empty_state_shares": {"O": 0.52, "Si": 0.01, "Hf": 0.02, "Zr": 0.01, "Sn": 0.44}, "threshold_shift_V": -0.14, "largest_force_left_eV_per_angstrom": 0.078, "dopants": {"Sn": {"effective_coordination_number": 4.73, "oxygen_bond_angstrom": 2.019, "share_of_its_oxygens_on_Si": 0.22, "share_of_its_oxygens_on_Hf": 0.72}, "Zr": {"effective_coordination_number": 5.64, "oxygen_bond_angstrom": 2.111, "share_of_its_oxygens_on_Si": 0.3, "share_of_its_oxygens_on_Hf": 0.65}}, "Si_O_Si_bridges": 44, "oxygens_on_one_Si": 9, "O_O_bonds": 0}, "structure_from_the_learned_potentials": {"cell_angstrom": [10.5, 10.5, 29.0], "elements": "O O O O O Si O Si O O O O Si O Si O Si O Si O O O O Si O Si Si Si O Si O O O Si O Si Si O Si Si O O Si O O Si O Si O O O O O O O Si Si O O O O Si O O O O O O Si O O Si O O O O Hf O Hf Hf Hf Hf O O O O O O O Hf O O O O O O Hf O Hf Hf O O O O O O Hf O O O O Hf O Hf O O O Hf O Hf O O O O Hf O O O O O Hf Hf Hf O O Hf Hf O O Hf O Hf Hf Hf Zr O O Sn Zr O Zr O O O Zr O O O Sn Sn O O O O O O Sn O", "tags": "111010001010100110011111111010010001111111010010001100111010000001000010112111222221212221211121221211112122112121212222221122122212111112112112111111111111111111111111", "positions_angstrom": [[5.684, 3.875, 11.291], [2.409, 7.758, 9.802], [7.018, 6.179, 12.867], [7.817, 4.798, 7.921], [1.555, 1.488, 12.529], [1.522, 1.25, 6.17], [5.402, 3.393, 7.664], [4.64, 0.647, 6.301], [5.72, 8.731, 12.426], [2.52, 8.545, 5.35], [3.921, 4.615, 9.675], [1.077, 5.396, 6.651], [4.498, 0.209, 9.375], [9.558, 6.74, 7.882], [8.636, 4.002, 6.764], [9.187, 1.275, 9.196], [1.8, 7.881, 11.397], [3.071, 0.876, 6.056], [10.462, 2.067, 8.523], [3.334, 8.396, 11.908], [8.866, 7.835, 12.122], [7.797, 6.466, 10.101], [1.292, 3.823, 17.825], [0.063, 5.163, 11.117], [10.093, 9.54, 13.607], [9.74, 9.193, 12.078], [5.21, 1.663, 14.56], [1.106, 8.886, 6.067], [9.254, 5.334, 12.044], [4.436, 5.568, 5.669], [0.708, 10.421, 5.607], [0.851, 2.423, 9.887], [4.964, 9.688, 5.667], [10.241, 6.297, 6.462], [1.336, 2.779, 5.564], [4.825, 8.236, 11.192], [4.572, 5.078, 11.092], [5.137, 9.299, 9.965], [5.712, 2.245, 11.41], [8.656, 1.206, 10.748], [1.494, 7.605, 13.223], [9.893, 5.006, 9.639], [2.011, 4.146, 6.197], [8.77, 10.201, 11.275], [1.316, 8.785, 7.694], [4.153, 4.334, 8.148], [4.67, 1.449, 10.416], [5.995, 3.208, 6.14], [0.04, 7.7, 5.684], [4.352, 5.691, 7.29], [1.176, 6.315, 11.289], [7.158, 1.75, 10.888], [7.597, 3.036, 6.034], [9.241, 5.176, 5.795], [2.948, 10.283, 9.164], [0.672, 2.398, 11.523], [8.135, 6.463, 11.74], [9.753, 3.099, 7.506], [5.057, 6.637, 10.859], [5.626, 4.54, 5.275], [3.855, 8.33, 7.589], [4.02, 8.399, 5.959], [4.667, 7.1, 5.223], [5.421, 1.825, 5.535], [1.115, 1.322, 7.715], [5.406, 1.824, 12.945], [2.792, 3.655, 7.55], [5.012, 0.698, 7.885], [2.661, 8.774, 8.611], [3.067, 4.83, 5.155], [3.496, 4.946, 12.26], [8.626, 5.834, 8.85], [3.551, 2.781, 19.16], [1.109, 2.576, 15.504], [2.204, 2.09, 23.844], [5.96, 5.695, 15.803], [5.32, 7.907, 18.355], [6.713, 8.33, 14.845], [7.454, 8.488, 23.417], [2.202, 5.902, 22.322], [0.453, 8.489, 23.42], [0.454, 3.238, 23.419], [7.454, 7.015, 22.029], [0.114, 0.935, 18.212], [0.453, 9.74, 21.835], [9.032, 0.566, 20.226], [0.454, 1.767, 22.029], [5.704, 7.343, 23.843], [0.454, 4.49, 21.836], [6.94, 3.996, 16.621], [9.201, 9.782, 23.79], [2.134, 0.461, 20.236], [2.171, 5.45, 20.131], [3.634, 2.015, 14.94], [9.202, 2.09, 23.843], [9.378, 3.399, 19.668], [3.954, 8.488, 23.42], [7.452, 1.765, 22.029], [7.413, 9.786, 19.655], [5.703, 5.902, 22.321], [5.751, 0.571, 20.174], [4.431, 4.206, 17.301], [5.705, 5.345, 20.193], [6.983, 3.191, 18.535], [2.203, 7.341, 23.845], [2.688, 4.728, 15.429], [5.702, 0.652, 22.319], [9.203, 7.341, 23.844], [7.402, 5.816, 18.086], [3.975, 6.423, 18.275], [3.951, 4.488, 21.838], [0.395, 10.03, 19.531], [7.453, 9.739, 21.833], [3.963, 6.08, 16.195], [3.951, 9.738, 21.836], [3.145, 0.912, 17.381], [2.201, 9.783, 23.793], [2.202, 0.653, 22.32], [0.454, 7.016, 22.03], [9.203, 0.653, 22.318], [5.703, 2.092, 23.844], [5.702, 4.534, 23.795], [7.537, 0.517, 17.974], [9.227, 5.912, 20.111], [7.453, 3.237, 23.42], [3.953, 1.766, 22.03], [9.127, 7.631, 15.942], [3.953, 7.014, 22.033], [7.451, 4.489, 21.836], [2.2, 4.533, 23.796], [7.579, 4.636, 19.744], [9.204, 5.902, 22.32], [8.852, 7.212, 17.959], [4.085, 9.414, 18.567], [2.016, 7.498, 16.052], [3.948, 4.714, 19.466], [3.884, 0.778, 19.382], [9.203, 4.531, 23.793], [10.255, 5.726, 17.71], [2.69, 9.305, 16.862], [5.704, 9.783, 23.792], [0.374, 4.766, 19.455], [10.488, 4.318, 16.095], [3.953, 3.237, 23.42], [2.882, 2.886, 16.875], [5.662, 0.145, 14.992], [6.145, 2.68, 15.407], [1.809, 0.944, 14.449], [4.728, 8.721, 14.17], [7.142, 8.552, 17.621], [2.249, 5.692, 13.625], [6.216, 8.238, 20.027], [9.234, 8.669, 19.27], [8.922, 3.091, 16.802], [0.452, 8.097, 14.909], [0.379, 5.69, 14.667], [4.486, 8.198, 16.367], [8.429, 4.94, 15.465], [7.506, 6.552, 14.768], [7.574, 9.976, 15.916], [0.892, 3.973, 11.89], [0.616, 8.996, 11.219], [1.403, 8.892, 18.319], [1.014, 10.002, 15.725], [9.59, 2.095, 11.728], [3.16, 9.908, 14.562], [8.907, 1.88, 18.426], [3.926, 6.78, 14.23]]}, "structure_after_r2SCAN": {"cell_angstrom": [10.5, 10.5, 29.0], "elements": "O O O O O Si O Si O O O O Si O Si O Si O Si O O O O Si O Si Si Si O Si O O O Si O Si Si O Si Si O O Si O O Si O Si O O O O O O O Si Si O O O O Si O O O O O O Si O O Si O O O O Hf O Hf Hf Hf Hf O O O O O O O Hf O O O O O O Hf O Hf Hf O O O O O O Hf O O O O Hf O Hf O O O Hf O Hf O O O O Hf O O O O O Hf Hf Hf O O Hf Hf O O Hf O Hf Hf Hf Zr O O Sn Zr O Zr O O O Zr O O O Sn Sn O O O O O O Sn O", "tags": "111010001010100110011111111010010001111111010010001100111010000001000010112111222221212221211121221211112122112121212222221122122212111112112112111111111111111111111111", "positions_angstrom": [[5.699, 3.946, 11.238], [2.36, 7.743, 9.788], [6.933, 6.299, 12.758], [7.817, 4.798, 7.921], [1.643, 1.564, 12.404], [1.522, 1.25, 6.17], [5.402, 3.393, 7.664], [4.64, 0.647, 6.301], [5.748, 8.814, 12.297], [2.52, 8.545, 5.35], [3.879, 4.626, 9.67], [1.077, 5.396, 6.651], [4.498, 0.228, 9.347], [9.558, 6.74, 7.882], [8.636, 4.002, 6.764], [9.218, 1.239, 9.175], [1.771, 8.019, 11.344], [3.071, 0.876, 6.056], [10.462, 2.067, 8.523], [3.362, 8.544, 11.783], [8.875, 7.841, 12.152], [7.783, 6.525, 10.057], [1.301, 4.102, 17.615], [0.031, 5.216, 11.132], [9.999, 9.68, 13.494], [9.663, 9.252, 11.981], [5.276, 1.921, 14.428], [1.106, 8.886, 6.067], [9.188, 5.36, 12.019], [4.436, 5.568, 5.669], [0.708, 10.421, 5.607], [0.838, 2.515, 9.851], [4.964, 9.688, 5.667], [10.241, 6.297, 6.462], [1.336, 2.779, 5.564], [4.849, 8.285, 11.075], [4.565, 5.124, 11.044], [5.189, 9.32, 9.857], [5.738, 2.315, 11.298], [8.644, 1.209, 10.694], [1.552, 7.896, 13.109], [9.896, 5.045, 9.652], [2.011, 4.146, 6.197], [8.615, 10.185, 11.197], [1.316, 8.785, 7.694], [4.153, 4.334, 8.148], [4.684, 1.483, 10.368], [5.995, 3.208, 6.14], [0.04, 7.7, 5.684], [4.352, 5.691, 7.29], [1.138, 6.388, 11.387], [7.195, 1.87, 10.785], [7.597, 3.036, 6.034], [9.241, 5.176, 5.795], [2.948, 10.269, 9.203], [0.672, 2.451, 11.464], [8.1, 6.504, 11.674], [9.753, 3.099, 7.506], [5.034, 6.682, 10.784], [5.626, 4.54, 5.275], [3.855, 8.33, 7.589], [4.02, 8.399, 5.959], [4.667, 7.1, 5.223], [5.421, 1.825, 5.535], [1.115, 1.322, 7.715], [5.467, 1.852, 12.83], [2.792, 3.655, 7.55], [5.012, 0.698, 7.885], [2.661, 8.774, 8.611], [3.067, 4.83, 5.155], [3.504, 5.01, 12.232], [8.626, 5.834, 8.85], [3.569, 3.088, 18.864], [1.157, 2.833, 15.298], [2.189, 2.526, 23.5], [6.014, 6.03, 15.564], [5.207, 8.102, 18.291], [6.819, 8.688, 14.542], [7.438, 8.924, 23.072], [2.187, 6.337, 21.977], [0.438, 8.925, 23.075], [0.439, 3.673, 23.075], [7.439, 7.45, 21.684], [0.116, 1.217, 17.865], [0.438, 10.175, 21.49], [8.946, 0.977, 19.841], [0.439, 2.202, 21.685], [5.689, 7.779, 23.499], [0.439, 4.925, 21.492], [6.995, 4.323, 16.347], [9.186, 10.218, 23.446], [2.08, 0.861, 19.901], [2.166, 5.811, 19.839], [3.716, 2.304, 14.786], [9.187, 2.526, 23.498], [9.395, 3.744, 19.364], [3.939, 8.923, 23.076], [7.437, 2.201, 21.684], [7.357, 10.107, 19.402], [5.688, 6.337, 21.977], [5.792, 0.96, 19.778], [4.505, 4.5, 17.026], [5.701, 5.782, 19.792], [7.057, 3.401, 18.236], [2.188, 7.777, 23.501], [2.606, 5.002, 15.281], [5.687, 1.088, 21.974], [9.188, 7.777, 23.5], [7.463, 6.05, 17.784], [3.823, 6.689, 18.022], [3.936, 4.923, 21.494], [0.377, 10.36, 19.236], [7.438, 10.174, 21.489], [3.985, 6.33, 15.979], [3.936, 10.173, 21.491], [3.179, 1.171, 17.138], [2.186, 10.218, 23.449], [2.187, 1.088, 21.975], [0.438, 7.452, 21.686], [9.188, 1.089, 21.974], [5.688, 2.528, 23.499], [5.687, 4.969, 23.451], [7.687, 0.705, 17.416], [9.199, 6.272, 19.759], [7.438, 3.673, 23.075], [3.938, 2.201, 21.686], [9.053, 8.067, 15.838], [3.938, 7.45, 21.688], [7.436, 4.924, 21.492], [2.185, 4.968, 23.452], [7.583, 4.907, 19.44], [9.188, 6.338, 21.976], [8.911, 7.454, 17.839], [4.024, 9.645, 18.385], [2.096, 7.769, 15.857], [3.923, 5.02, 19.23], [3.86, 1.071, 19.107], [9.188, 4.967, 23.448], [10.335, 6.076, 17.431], [2.703, 9.537, 16.675], [5.688, 10.219, 23.448], [0.4, 5.09, 19.188], [10.556, 4.619, 15.866], [3.938, 3.673, 23.076], [2.918, 3.179, 16.676], [5.719, 0.425, 15.005], [6.249, 2.978, 15.145], [1.888, 1.204, 14.326], [4.651, 8.892, 13.951], [7.03, 8.762, 17.531], [2.218, 5.917, 13.439], [6.126, 8.622, 19.885], [9.182, 9.017, 19.056], [8.985, 3.404, 16.501], [0.453, 8.334, 14.758], [0.354, 6.079, 14.492], [4.598, 8.458, 16.173], [8.504, 5.277, 15.242], [7.573, 6.859, 14.548], [7.206, 9.978, 15.951], [0.833, 4.018, 11.903], [0.526, 9.065, 11.098], [1.358, 9.154, 18.091], [1.065, 10.255, 15.522], [9.628, 2.014, 11.709], [3.237, 10.19, 14.376], [8.951, 2.209, 18.106], [3.917, 6.992, 14.026]]}, "run_times": ["melt and quench of 2 cells with the learned potential PET-MAD, 64 runs (168 atoms): 2,034 to 7,077 s each on 4 vCPUs (AMD EPYC, Intel Xeon).", "r²SCAN relaxation, 127 runs (168 atoms): 129 to 1,223 s each on 16 vCPUs (AMD EPYC, Intel Xeon).", "HSE06 single point, 4 runs (168 atoms): 592 to 696 s each on 16 vCPUs (AMD EPYC, Intel Xeon)."]}